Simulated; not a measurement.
{"material": "amorphous SiO₂/largely crystalline HfO₂ with an oxide layer of 75% Ta and 25% Pm", "family": "dipole layers between amorphous silica and largely crystalline hafnia", "design": {"dopant": "Pm", "codopant": "Ta", "share": 75}, "added_cations_1e14_per_cm2": {"Pm": 1.81, "Ta": 5.44}, "method": "Learned potentials made this structure. NEP89 quenched the two films, and PET-MAD relaxed them, and then, with every mass set to 25 u, melted the middle of the stack at 5000 K, held it at 3200 K for 4.5 ps, cooled it to 1400 K in 9 ps and then to 100 K, and relaxed it. r²SCAN in our DFT code at 500 eV (PAW, Γ point, dipole correction) then relaxed it for up to 12 steps, towards 0.12 eV/Å. Atoms tagged 0 stayed where the potentials put them, and those tagged 2 moved as one body. The undoped stacks' and crystalline oxides' values were calculated beforehand in our DFT code, with the same PAW files. A threshold shift is the vacuum step of a blank, which is the same stack with a layer of HfO₂, less this stack's. The learned potential is poor for open 4f shells, so it melted La in place of Pm, and only the DFT relaxation tells the two apart. There Pm is trivalent, with its 4f electrons held in the core, so their levels are left out of the gap.", "check_against_measurements": "This method missed its check: for six elements, differences between mean shifts were 0.32 V off, where 0.25 was allowed and predicting no change gives 0.44. That supports a large change's direction, and not its size. The other quantities are unchecked. No measured shift was compared for Pm.", "limits": "There is no silicon channel, gate metal or fixed charge, and the layer was put at the interface by hand. The potentials have no explicit long-range electrostatics. PET-MAD's energies favour large dipoles more than r²SCAN's do, so it probably exaggerates differences between layers. The slab's free faces can set its gap. The melt's height is fixed by an assumed volume for each oxide, which the added thickness mostly repeats.", "note": "This is one small glass. Its step scatters from glass to glass by 0.6 to 1.2 V, depending on the layer, so only the mean of many is a prediction. A state's shares are as our DFT code divides it among the atoms, and another division would give other shares.", "caution": "Some of these results are doubtful; see the notes after them.", "zero_of_the_shifts": "The blank only adds HfO₂ to HfO₂, which should shift nothing, yet its vacuum step lies 0.26 ± 0.05 V from that of the stack with no layer, for an unknown cause. So the zero of these shifts is unsure by about that much, and those from the blank were mostly more negative than the measured ones. This layer's mean shift is negative from the blank and positive from the stack with no layer, so the calculation doesn't show which way it moves a threshold.", "threshold_shift_of_all_cells_V": {"mean": -0.23, "standard_error": 0.068, "cells": 128, "mean_from_the_stack_with_no_layer": 0.035}, "r2SCAN": {"vacuum_step_hafnia_less_silica_eV": -1.056, "slab_gap_eV": 4.155, "highest_filled_state_shares": {"O": 0.94, "Si": 0.0, "Hf": 0.04, "Ta": 0.01, "Pm": 0.01}, "lowest_empty_state_shares": {"O": 0.35, "Si": 0.02, "Hf": 0.05, "Ta": 0.58, "Pm": 0.01}, "threshold_shift_V": 0.058, "largest_force_left_eV_per_angstrom": 0.101, "dopants": {"Pm": {"effective_coordination_number": 6.7, "oxygen_bond_angstrom": 2.43, "share_of_its_oxygens_on_Si": 0.0, "share_of_its_oxygens_on_Hf": 0.86}, "Ta": {"effective_coordination_number": 4.77, "oxygen_bond_angstrom": 1.931, "share_of_its_oxygens_on_Si": 0.26, "share_of_its_oxygens_on_Hf": 0.59}}, "Si_O_Si_bridges": 44, "oxygens_on_one_Si": 8, "O_O_bonds": 0}, "structure_from_the_learned_potentials": {"cell_angstrom": [10.5, 10.5, 30.0], "elements": "O O Si Si Si Si O Si O O O Si O O O O O O O O Si Si Si Si O O O O O O O Si O O O O O O Si O Si O O O Si Si Si Si O O Si Si Si O O O Si O O O O O O Si Si Si O O O O O O Hf O O O Hf O Hf O O Hf Hf O Hf O O O O Hf O Hf Hf O O O O O O O O O O O O O O O O Hf O O Hf Hf O Hf O O O O Hf Hf Hf O Hf Hf Hf Hf O O O O O O Hf O O O O Hf Hf O O Hf O O Ta Ta Pm O O Pm O O Ta Ta O Ta O Ta O O O O O O O O O O", "tags": "01000011111001110101001001000010001001101101101111101111101100010011000011211122222122212221112211222121211111121222211212121221121122211211212111111111111111111111111111", "positions_angstrom": [[1.488, 1.186, 7.081], [3.658, 1.275, 10.299], [5.208, 3.607, 6.425], [2.001, 6.512, 8.646], [0.108, 1.765, 7.776], [2.524, 10.424, 6.855], [0.064, 3.763, 11.289], [7.882, 1.036, 12.042], [3.694, 2.571, 12.551], [3.0, 0.056, 12.796], [6.866, 2.255, 12.267], [10.142, 4.735, 8.076], [2.964, 9.984, 8.374], [8.023, 7.643, 12.758], [4.564, 9.457, 10.254], [7.938, 0.186, 13.44], [0.076, 7.246, 5.282], [9.915, 6.308, 11.356], [6.92, 10.474, 6.294], [5.757, 9.194, 12.687], [5.449, 0.636, 6.628], [6.545, 5.991, 6.567], [3.879, 4.092, 13.054], [3.738, 6.014, 6.29], [5.057, 3.62, 8.042], [6.446, 3.805, 10.202], [7.717, 6.801, 5.811], [5.443, 2.107, 5.948], [2.614, 6.814, 5.458], [1.752, 9.341, 5.924], [2.379, 6.894, 10.163], [5.653, 4.68, 9.105], [9.348, 0.839, 7.266], [1.266, 7.563, 7.65], [6.702, 8.125, 10.425], [9.539, 5.99, 7.255], [3.376, 6.123, 7.875], [4.458, 7.284, 11.72], [9.392, 4.83, 10.971], [9.103, 8.836, 6.396], [5.36, 8.52, 11.262], [0.145, 1.788, 9.386], [10.342, 3.314, 7.295], [9.36, 1.521, 11.696], [6.673, 3.796, 11.81], [9.23, 7.217, 6.211], [2.99, 1.351, 11.794], [10.457, 8.506, 14.578], [4.509, 5.349, 10.002], [9.131, 4.614, 9.37], [0.118, 2.183, 10.96], [4.172, 0.146, 9.253], [3.567, 6.156, 11.011], [8.094, 4.582, 11.925], [9.243, 8.733, 10.667], [10.493, 8.422, 12.948], [9.442, 7.734, 11.93], [7.96, 9.428, 8.491], [1.426, 1.603, 11.624], [7.385, 0.118, 10.8], [6.523, 4.466, 5.999], [3.907, 4.44, 5.862], [3.986, 0.092, 6.108], [7.829, 9.237, 10.061], [1.427, 7.761, 6.033], [8.323, 10.082, 7.064], [5.485, 4.413, 12.748], [3.024, 5.142, 12.136], [5.176, 6.732, 6.1], [1.083, 5.178, 8.686], [6.45, 5.825, 8.218], [5.37, 0.556, 8.247], [7.737, 1.84, 20.553], [0.775, 5.502, 18.952], [7.638, 4.252, 22.896], [0.499, 8.262, 19.009], [5.928, 9.733, 19.294], [9.412, 5.676, 21.056], [7.639, 8.033, 24.275], [0.643, 6.787, 22.694], [4.138, 4.258, 22.906], [5.889, 5.369, 23.179], [4.136, 8.036, 24.281], [5.986, 8.159, 20.729], [5.889, 0.125, 23.188], [0.638, 4.257, 22.905], [9.388, 1.487, 24.668], [4.4, 8.378, 18.75], [2.387, 1.492, 24.675], [4.138, 2.788, 24.299], [5.888, 1.489, 24.665], [0.579, 6.855, 20.548], [4.227, 7.07, 20.552], [5.998, 3.006, 21.075], [2.388, 9.184, 24.712], [2.388, 3.937, 24.718], [5.877, 0.194, 17.445], [7.176, 3.004, 18.876], [9.385, 3.933, 24.717], [0.641, 9.511, 22.895], [4.131, 1.539, 22.712], [6.392, 8.589, 15.461], [2.387, 6.742, 24.659], [4.327, 0.486, 15.197], [7.637, 1.535, 22.71], [7.725, 0.31, 19.306], [2.236, 2.937, 20.598], [5.877, 5.621, 21.121], [1.678, 2.98, 17.934], [7.688, 6.915, 20.578], [3.291, 8.468, 14.779], [4.126, 6.787, 22.695], [9.399, 9.59, 19.316], [0.64, 8.034, 24.28], [5.89, 9.18, 24.707], [2.388, 0.13, 23.193], [7.638, 9.507, 22.889], [9.287, 8.151, 20.744], [4.327, 3.169, 19.209], [4.136, 9.512, 22.895], [2.391, 9.173, 18.808], [0.638, 2.788, 24.3], [4.007, 1.71, 20.644], [9.389, 6.737, 24.647], [0.695, 1.636, 20.609], [9.388, 5.368, 23.179], [2.388, 5.374, 23.184], [0.911, 6.39, 16.949], [7.41, 5.494, 19.162], [5.891, 3.934, 24.718], [0.58, 4.536, 16.028], [2.375, 0.425, 21.092], [5.886, 6.74, 24.646], [0.64, 1.539, 22.713], [7.638, 2.786, 24.296], [2.438, 5.614, 20.963], [9.527, 0.354, 21.051], [9.387, 9.178, 24.705], [2.478, 8.107, 20.546], [7.881, 7.636, 16.799], [9.39, 0.124, 23.188], [0.702, 7.258, 15.192], [7.636, 6.781, 22.692], [2.597, 4.421, 19.161], [9.384, 6.426, 17.211], [9.538, 2.777, 20.174], [2.175, 3.514, 16.079], [4.244, 0.961, 17.045], [4.383, 6.958, 16.54], [2.336, 7.775, 17.399], [3.303, 4.222, 14.557], [9.247, 4.099, 18.16], [8.88, 8.503, 15.045], [5.742, 0.436, 20.957], [2.74, 10.14, 14.645], [0.384, 0.703, 16.866], [9.655, 9.804, 17.211], [7.222, 8.985, 13.865], [6.522, 6.31, 16.717], [5.92, 4.272, 19.637], [3.904, 0.413, 19.023], [1.579, 1.779, 15.457], [0.7, 9.928, 15.012], [7.623, 8.363, 18.69], [4.408, 5.635, 19.09], [9.696, 2.034, 16.969], [2.499, 10.423, 16.925], [0.707, 0.41, 18.88], [4.046, 2.74, 16.684], [2.757, 5.215, 17.112]]}, "structure_after_r2SCAN": {"cell_angstrom": [10.5, 10.5, 30.0], "elements": "O O Si Si Si Si O Si O O O Si O O O O O O O O Si Si Si Si O O O O O O O Si O O O O O O Si O Si O O O Si Si Si Si O O Si Si Si O O O Si O O O O O O Si Si Si O O O O O O Hf O O O Hf O Hf O O Hf Hf O Hf O O O O Hf O Hf Hf O O O O O O O O O O O O O O O O Hf O O Hf Hf O Hf O O O O Hf Hf Hf O Hf Hf Hf Hf O O O O O O Hf O O O O Hf Hf O O Hf O O Ta Ta Pm O O Pm O O Ta Ta O Ta O Ta O O O O O O O O O O", "tags": "01000011111001110101001001000010001001101101101111101111101100010011000011211122222122212221112211222121211111121222211212121221121122211211212111111111111111111111111111", "positions_angstrom": [[1.488, 1.186, 7.081], [3.686, 1.324, 10.236], [5.208, 3.607, 6.425], [2.001, 6.512, 8.646], [0.108, 1.765, 7.776], [2.524, 10.424, 6.855], [0.26, 3.74, 11.229], [8.024, 1.035, 12.041], [3.792, 2.654, 12.45], [3.386, 0.068, 12.706], [6.974, 2.238, 12.191], [10.142, 4.735, 8.076], [2.964, 9.984, 8.374], [8.345, 7.652, 12.757], [4.705, 9.525, 10.281], [8.137, 0.232, 13.46], [0.076, 7.246, 5.282], [10.123, 6.27, 11.322], [6.92, 10.474, 6.294], [6.037, 9.106, 12.71], [5.449, 0.636, 6.628], [6.545, 5.991, 6.567], [4.083, 4.158, 12.932], [3.738, 6.014, 6.29], [5.057, 3.62, 8.042], [6.546, 3.83, 10.138], [7.717, 6.801, 5.811], [5.443, 2.107, 5.948], [2.614, 6.814, 5.458], [1.752, 9.341, 5.924], [2.406, 6.92, 10.15], [5.653, 4.68, 9.105], [9.348, 0.839, 7.266], [1.266, 7.563, 7.65], [6.821, 8.089, 10.431], [9.539, 5.99, 7.255], [3.376, 6.123, 7.875], [4.529, 7.348, 11.673], [9.568, 4.799, 10.959], [9.103, 8.836, 6.396], [5.501, 8.55, 11.27], [0.228, 1.756, 9.382], [10.342, 3.314, 7.295], [9.482, 1.555, 11.689], [6.842, 3.783, 11.726], [9.23, 7.217, 6.211], [3.128, 1.37, 11.769], [10.961, 8.596, 14.422], [4.524, 5.35, 10.004], [9.178, 4.599, 9.387], [0.269, 2.147, 10.957], [4.172, 0.146, 9.253], [3.619, 6.221, 10.994], [8.273, 4.526, 11.901], [9.408, 8.675, 10.578], [10.856, 8.416, 12.793], [9.718, 7.728, 11.864], [7.96, 9.428, 8.491], [1.538, 1.506, 11.663], [7.558, 0.059, 10.836], [6.523, 4.466, 5.999], [3.907, 4.44, 5.862], [3.986, 0.092, 6.108], [7.957, 9.189, 10.059], [1.427, 7.761, 6.033], [8.323, 10.082, 7.064], [5.665, 4.465, 12.607], [3.125, 5.213, 12.143], [5.176, 6.732, 6.1], [1.083, 5.178, 8.686], [6.45, 5.825, 8.218], [5.37, 0.556, 8.247], [8.67, 1.976, 20.323], [1.647, 5.619, 18.802], [8.564, 4.401, 22.674], [1.373, 8.369, 18.821], [6.82, 9.868, 19.052], [10.323, 5.818, 20.854], [8.565, 8.182, 24.053], [1.57, 6.935, 22.472], [5.065, 4.406, 22.684], [6.815, 5.517, 22.958], [5.063, 8.185, 24.059], [6.865, 8.317, 20.527], [6.815, 0.273, 22.966], [1.565, 4.406, 22.684], [10.314, 1.636, 24.446], [5.294, 8.494, 18.496], [3.314, 1.641, 24.454], [5.064, 2.937, 24.077], [6.815, 1.638, 24.444], [1.463, 6.985, 20.356], [5.14, 7.212, 20.34], [6.949, 3.163, 20.86], [3.315, 9.333, 24.49], [3.314, 4.085, 24.497], [6.732, 0.356, 17.204], [8.113, 3.126, 18.659], [10.311, 4.081, 24.495], [1.567, 9.66, 22.674], [5.057, 1.688, 22.491], [6.878, 8.505, 15.499], [3.313, 6.89, 24.437], [5.044, 0.429, 14.94], [8.563, 1.683, 22.488], [8.614, 0.419, 19.102], [3.178, 3.083, 20.472], [6.768, 5.761, 20.888], [2.453, 3.085, 17.925], [8.579, 7.056, 20.373], [3.977, 8.363, 14.663], [5.053, 6.936, 22.473], [10.273, 9.699, 19.137], [1.566, 8.183, 24.058], [6.817, 9.329, 24.485], [3.315, 0.279, 22.971], [8.565, 9.656, 22.667], [10.169, 8.29, 20.567], [5.233, 3.301, 19.004], [5.063, 9.66, 22.674], [3.253, 9.288, 18.617], [1.564, 2.936, 24.078], [4.904, 1.827, 20.413], [10.316, 6.886, 24.426], [1.622, 1.792, 20.37], [10.315, 5.517, 22.958], [3.314, 5.523, 22.962], [1.694, 6.533, 16.816], [8.368, 5.596, 19.005], [6.818, 4.083, 24.496], [1.241, 4.615, 16.069], [3.283, 0.556, 20.858], [6.813, 6.889, 24.424], [1.566, 1.688, 22.491], [8.564, 2.934, 24.074], [3.365, 5.764, 20.758], [10.446, 0.511, 20.825], [10.313, 9.326, 24.484], [3.393, 8.246, 20.338], [8.625, 7.581, 16.689], [10.316, 0.273, 22.967], [1.242, 7.381, 15.079], [8.563, 6.929, 22.47], [3.489, 4.561, 19.024], [10.188, 6.512, 17.173], [10.463, 2.934, 19.981], [2.828, 3.571, 16.04], [5.053, 0.995, 16.767], [5.186, 6.979, 16.519], [3.177, 7.852, 17.241], [3.751, 4.322, 14.486], [10.172, 4.215, 18.031], [9.385, 8.61, 14.93], [6.626, 0.583, 20.7], [3.407, 10.027, 14.557], [1.116, 0.771, 16.7], [10.449, 9.84, 17.046], [7.545, 8.985, 13.856], [7.318, 6.216, 16.615], [6.849, 4.391, 19.413], [4.718, 0.53, 18.755], [2.219, 1.884, 15.359], [1.328, 9.973, 14.794], [8.459, 8.453, 18.522], [5.304, 5.782, 18.853], [10.462, 2.106, 16.946], [3.264, 10.453, 16.67], [1.582, 0.488, 18.67], [4.752, 2.762, 16.473], [3.548, 5.295, 16.955]]}, "notes_on_the_results": {"known_limit": "Where our DFT code holds a lanthanide's 4f shell in the core, it uses pslibrary's PAW files with an added f projector. That projector was set by agreement with VASP, so a repeat in VASP isn't wholly independent. "}, "run_times": ["melt and quench of 2 cells with the learned potential PET-MAD, 64 runs (170 atoms): 2,063 to 6,745 s each on 4 vCPUs (AMD EPYC, Intel Xeon).", "r²SCAN relaxation in our DFT code, 128 runs (170 atoms): 132 to 729 s each on 16 vCPUs (AMD EPYC, Intel Xeon).", "HSE06 single point in our DFT code, 4 runs (170 atoms): 686 to 1,830 s each on 16 vCPUs (AMD EPYC, Intel Xeon)."]}